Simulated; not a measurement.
{"formula": "NbCoRuZn", "space_group": "F-43m", "property": "optical response and colour of a metal", "method": {"name": "r²SCAN", "program": "dft", "known_error": "In our tests on 21 metals, its reflectance near 633 nm missed the measured one by 4 percentage points in the median, but by 19 to 28 in copper, TiN and AuAl₂, and in an earlier test by 38 in VN."}, "notes": ["The spectrum is that of independent particles, without local fields or spin–orbit coupling. The free electrons' damping isn't calculated, but taken as 0.1 eV. The transitions between bands are smeared by 0.1 eV, and their lifetimes, which would smooth peaks and dips, are left out.", "A reflectance is a flat surface's at normal incidence, and the colour is that of its mirror reflection in daylight. They and ε are means over polarisations. The film is free-standing and has that mean ε, and the sunlight is AM1.5G. The sphere is far smaller than the wavelength, and a value for a range is a mean over photon energy. The dip is the lowest clear local minimum from 390 to 750 nm, and its place is only rough.", "These are the figures of the magnetic order that is given, and can change much with that order. The plasma energy and colour can be far off if the moments are false. Its magnetic order, with its orbitals, has less symmetry than the structure, and so adds to any difference between polarisations. Domains, or warmth, would average that part out.", "The lowest plasmon is taken as the first energy at which ε₁ rises through zero with an ε₂ under 2, or under 5 if that zero is sharp. The strongest peak of energy loss can lie far higher. Over 8 eV ε₁ often grazes zero, so the plasmon can be many eV wide, and another zero could have counted. Its energy hasn't been tested against measurement.", "The remaining notes are on the crystal's structure and ground state.", "r²SCAN puts the magnetic metals Cr, Fe and Co too low in energy beside many of their compounds, so one that has been made can seem unstable, most of all where that element is among its competing phases.", "r²SCAN can give a metal moments that are too large, or that the real one lacks, and can choose the wrong order."], "structure": {"cell": {"a": 6.033}, "sites": [["Nb", "4a", 0, 0, 0], ["Co", "4c", 0.25, 0.25, 0.25], ["Ru", "4d", 0.75, 0.75, 0.75], ["Zn", "4b", 0.5, 0.5, 0.5]], "relaxed_in": "r²SCAN", "starting_structure": "a calculated one from the Open Quantum Materials Database"}, "values": {"unscreened_plasma_energy_of_free_electrons_eV": 2.64, "lowest_plasmon_eV": 15.79, "interband_onset_eV": null, "reflectance_percent": {"450 nm": 58, "550 nm": 54, "633 nm": 56, "650 nm": 55}, "permittivity_at_633_nm": {"ε1": 15, "ε2": 30}, "dip_in_reflectance": {"wavelength_nm": 520, "reflectance_percent": 52}, "interband_ε2": {"0.5 eV": 46, "0.75 eV": 40, "1 eV": 37, "1.25 eV": 31, "1.5 eV": 28, "2 eV": 30, "3 eV": 33, "5 eV": 8.7}, "colour_CIELAB": {"L*": 79, "a*": 3, "b*": -2, "C*": 4}, "sunlight_absorbed_by_an_opaque_piece_percent": 43, "daylight_through_a_10_nm_film_percent": 15, "width_of_hyperbolic_range_eV": null, "absorption_of_a_small_sphere_in_water_um2_per_um3": {"400 to 700 nm": 7.1, "700 to 1350 nm": 3.3}, "mean_interband_ε2_from_800_to_2500_nm": 36}, "ground_state": {"method": "r²SCAN", "program": "dft", "energy_above_hull_meV_per_atom": 25, "magnetic_order": "antiferromagnetic"}, "notes_on_the_results": {"notes": ["The free electrons' plasma energy is 2.64 eV (2.7 along a, 2.7 along b and 2.5 along c). The mean ε₁ first rises through zero at 0.32 eV, but with an ε₂ of 67 that is too damped to count as a plasmon. The lowest zero that is sharp, or has little loss, is the plasmon at 15.79 eV.", "Up to 8 eV, the mean ε₂ of the transitions between bands has a local peak of 34 at 3.0 eV. It is already over 1 at 0.3 eV, the lowest energy that is looked at, so no onset is given. A clear window, in which it stays under 1 just above the plasmon, is looked for only where the plasmon lies under 5 eV.", "The absorption of a small sphere of it in water has no strong, clear peak between 0.5 and 5 eV, but rises to 56 μm² per μm³ by 5 eV. The sphere's plasmon needs ε₁ near −3.5 and a small ε₂.", "The order of its spins splits polarisations that the structure makes alike, so its contrast between polarisations and any hyperbolic range may owe something to that order, and aren't given as values."]}, "run_times": {"this_property": ["r²SCAN single point with independent-particle optics (8 atoms, 2,048 k-points, 124 bands, k·p interpolation between the k-points, spin-polarised): 2.1 min on 16 vCPUs (AMD EPYC)."]}}